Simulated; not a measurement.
{"formula": "NiO", "space_group": "Fm-3m", "property": "relaxed structure and ground state", "method": {"name": "rev-vdW-DF2", "program": "VASP 6.6.1", "in_general": "The crystal is relaxed with density functional theory in VASP, a plane-wave PAW code, using rev-vdW-DF2, a nonlocal van der Waals functional, with spin. DFT starts from a learned potential's guess (PET-MAD or PET-OMat) where that lies near the starting structure, and from the starting structure too where the guess goes far. A few collinear magnetic orders are tried wherever a moment survives, and the relaxation keeps the starting symmetry unless such an order lowers it. All this is at 0 K, for perfectly ordered crystals, without zero-point energy, spin–orbit coupling or a Hubbard U. VASP gives the energies, forces and stresses, and our own optimiser moves the atoms and the cell, with the stress corrected for the finite cutoff.", "caveats": ["This functional's exchange is a GGA's, which makes a magnetic insulator's gap far too narrow, or closes it. In our test rev-vdW-DF2 gave NiCl₂ 1.0 eV, where HSE06 gave 4.2."]}, "notes": ["This functional's exchange is a GGA's, which makes a magnetic insulator's gap far too narrow, or closes it. In our test rev-vdW-DF2 gave NiCl₂ 1.0 eV, where HSE06 gave 4.2."], "structure": {"cell": {"a": 4.162}, "sites": [["Ni", "4a", 0, 0, 0], ["O", "4b", 0.5, 0.5, 0.5]], "relaxed_in": "rev-vdW-DF2", "starting_structure": "a measured one from the Crystallography Open Database", "before_relaxation": {"space_group": "Fm-3m", "cell": {"a": 4.177}, "sites": [["Ni", "4a", 0, 0, 0], ["O", "4b", 0.5, 0.5, 0.5]]}}, "values": {"volume_Å3_per_atom": 9.01, "density_g_per_cm3": 6.88, "formation_energy_eV_per_atom": -0.745, "band_gap_eV": 0.8, "least_direct_gap_eV": 1.01, "magnetic_order": "antiferromagnetic", "net_spin_moment_μB_per_formula_unit": 0.0, "largest_atomic_spin_moment_μB": 1.32}, "measured": ["Measured at an unlisted temperature: a = 4.177 Å (Malingowski et al., Inorganic Chemistry, 2012; COD 4329325). The relaxed volume is 1.1% smaller."], "notes_on_the_results": {"notes": ["Relaxed NiO: space group Fm-3m, 2 atoms in the primitive cell, 9.01 Å³ per atom, 6.88 g/cm³", "Neighbours: Ni has 6 O at 2.08 Å [NiO₆ octahedron]. O has 6 Ni at 2.08 Å. The shortest Ni–Ni distance is 2.94 Å.", "Formation energy: −0.745 eV per atom, from ferromagnetic fcc Ni (space group Fm-3m) and O₂ molecules.", "Magnetism: antiferromagnetic, with no net moment. Spins are opposed in half of the Ni–Ni pairs at 2.94 Å and in all at 4.16 Å. The spins form alternating (111) layers, 2.4 Å apart. The pairs that O bridges at over 140° are Ni–O–Ni at 4.16 Å (180°), all opposed. The moments within atomic spheres, whose radii are about 0.4 of each atom's shortest bond and so grow with it, are Ni ±1.32 μB.", "This is the lowest state found from seven collinear starts. On the structure relaxed from parallel spins, rougher runs with fewer k-points give the states these energies in meV per Ni, by the share of Ni–Ni pairs that are opposed: this order (half at 2.95 Å and all at 4.17 Å), −269; 1/4 at 2.95 Å and half at 4.17 Å, −154; 1/3 at 2.95 Å and 1/3 at 4.17 Å, −84; 2/3 at 2.95 Å and 1/3 at 4.17 Å, −61; parallel, 0. With each relaxed and with the full k-points, this state lies 265 meV per Ni below parallel spins. The list leaves out further states, from +30 up. In the list, the states at −84, −61 and 0 are metals.", "This order strains the crystal by up to 0.4%, which is averaged out in the structure above.", "Band gap (rev-vdW-DF2): 0.80 eV, indirect. The least direct gap is 1.01 eV. That is in the zone of the magnetic cell, which is twice as large as the crystal's primitive cell and folds its bands."]}, "run_times": {"this_calculation": ["VASP, rev-vdW-DF2 single point, 11 runs: from 14 s (2 atoms, 9×9×9 k-mesh, spin-polarised, light settings) to 52 s (8 atoms, 256 k-points, spin-polarised, light settings) on 16 vCPUs, summing to 6.5 min.", "The learned potential PET-OMat, finite-difference Hessian to precondition DFT's relaxation, 4 runs: from 5 s (2 atoms) to 11 s (4 atoms) on 4 vCPUs, summing to 30 s.", "VASP, rev-vdW-DF2 relaxation, 4 runs (spin-polarised): from 59 s (2 atoms, 14×14×14 k-mesh, 2 steps) to 1.9 min (4 atoms, 500 k-points, 3 steps) on 16 vCPUs, summing to 5.6 min.", "VASP, rev-vdW-DF2 single point with band energies (4 atoms, 500 k-points, bands at 347 k-points, spin-polarised): 61 s on 16 vCPUs (AMD EPYC).", "Together these used 3.5 vCPU-hours."]}}